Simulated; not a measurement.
{"formula": "La8Bi5Se", "space_group": "I-4", "property": "plasma frequency and Fermi velocity", "method": {"name": "r²SCAN+rVV10", "program": "The DFT code and BoltzTraP2 26.3.1", "known_error": "In our tests on 28 metals, its plasma frequencies missed the measured ones by 13% in the median and were mostly too high, most of all in the magnets Fe and FeSn, at 1.7 and 2.6 times the measured."}, "notes": ["BoltzTraP2 interpolated the bands from 186 irreducible k-points. The sums over the Fermi surface are at 300 K, without spin–orbit coupling. The plasma frequency is Drude's, unscreened. All electrons are taken to have one mean free path λ, which isn't calculated. Correlations that make electrons heavier are left out.", "These are the figures of the magnetic order that is given, and can change much with that order."], "caution": "The crystal's structure or ground state is in some doubt; see the notes after the results.", "structure": {"cell": {"a": 9.679, "c": 9.808}, "sites": [["La", "8g", 0.0711, 0.3211, 0.9461], ["La", "8g", 0.0727, 0.196, 0.2974], ["Bi", "2a", 0, 0, 0], ["Bi", "8g", 0.118, 0.2451, 0.6246], ["Se", "2c", 0, 0.5, 0.25]], "relaxed_in": "r²SCAN+rVV10", "starting_structure": "a calculated one from the Alexandria database"}, "values": {"plasma_frequency_eV": 1.67, "rms_fermi_velocity_1e5_m_per_s": 1.92, "resistivity_times_mean_free_path_1e-16_ohm_m2": 36.2, "lowest_plasma_frequency_eV": 1.49, "highest_plasma_frequency_eV": 1.75, "resistivity_times_mean_free_path_along_best_axis_1e-16_ohm_m2": 32.8, "resistivity_times_mean_free_path_along_worst_axis_1e-16_ohm_m2": 45.6, "spin_polarisation_of_current_percent": -11}, "ground_state": {"method": "r²SCAN+rVV10", "program": "dft", "energy_above_hull_meV_per_atom": 60, "magnetic_order": "ferromagnetic", "kind_of_order_is_decided_in_this_method": false}, "notes_on_the_results": {"notes": ["The plasma frequency is 1.75 eV in the ab plane and 1.49 along c, with a root mean square of 1.67.", "The resistivity times λ is 32.8 × 10⁻¹⁶ Ω m² in the ab plane and 45.6 along c, with a harmonic mean of 36.2.", "The mean plasma frequency is 1.11 eV for the majority spin and 1.25 eV for the minority spin, which add in squares. In these sums the two spins have 0.39 and 0.56 states per eV and atom, with root-mean-square velocities of 2.00 and 1.87 × 10⁵ m/s. With one relaxation time, the current's spin polarisation is 11%, in favour of the minority spin.", "The remaining notes are on the crystal's structure and ground state.", "The magnetic order is undecided, since the lowest states are too close to rank with confidence. DFT often gives a metal weak moments that the real one lacks, so this one's may not be real."]}, "run_times": {"this_property": ["r²SCAN+rVV10 single point with band energies, 5 runs (14 atoms, 192 k-points, spin-polarised): from 64 s (bands at 32 k-points) to 3.9 min (bands at 320 k-points) on 16 vCPUs, summing to 12 min.", "BoltzTraP2, band interpolation and Boltzmann transport, 3 runs (14 atoms): from 4 s (14 bands, 32 irreducible k-points) to 6 s (15 bands, 186 irreducible k-points) on 4 vCPUs (AMD EPYC), summing to 15 s.", "Together these used 3.3 vCPU-hours."]}}